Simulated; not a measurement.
{"formula": "Sr2CaPbBr8", "space_group": "P2/m", "property": "Bader charges", "method": {"name": "r²SCAN+rVV10, with Bader's analysis of the density", "program": "our DFT code", "known_error": "In our tests on over 100 crystals, our DFT code's and VASP's mean charges of an element differed by 0.01 e in the median, and by about 0.3 e at most, in perchlorates, where our DFT code's match a calculation with all the electrons."}, "notes": ["Sites are numbered by element in the order of the structure's list, and are given only where an element's atoms differ by 0.05 e or more.", "A Bader charge is not an oxidation state: in a salt it's usually smaller, and in an alloy it also counts how the atoms share the space.", "Our own script averages the atoms' charges, and gives any maximum of the density on a bond between two like atoms of a non-metal or metalloid to those atoms.", "The values leave out spin–orbit coupling.", "The remaining notes are on the crystal's structure and ground state.", "Without spin–orbit coupling, the gap in r²SCAN+rVV10 of a halide of Tl or Pb is typically about 10% too narrow.", "With spin–orbit coupling a gap in r²SCAN+rVV10 is usually too narrow, so it needn't be nearer the real one than the gap without."], "structure": {"cell": {"a": 6.725, "b": 9.02, "c": 7.035, "beta": 90.22}, "sites": [["Sr", "2i", 0, 0.2464, 0], ["Ca", "1g", 0.5, 0, 0.5], ["Pb", "1h", 0.5, 0.5, 0.5], ["Br", "2m", 0.2568, 0, 0.159], ["Br", "2n", 0.2522, 0.5, 0.1441], ["Br", "4o", 0.257, 0.2401, 0.6447]], "relaxed_in": "r²SCAN+rVV10", "starting_structure": "a calculated one from the Alexandria database"}, "values": {"mean_charges_e": {"Sr": 1.6, "Ca": 1.58, "Pb": 1.24, "Br": -0.75}, "charges_of_unlike_sites_e": {"Br1": -0.8, "Br2": -0.74, "Br3": -0.74}, "mean_basin_volumes_Å3": {"Sr": 19.6, "Ca": 14.0, "Pb": 25.6, "Br": 42.7}}, "ground_state": {"method": "r²SCAN+rVV10", "program": "our DFT code", "energy_above_hull_meV_per_atom": 42, "magnetic_order": "none"}, "run_times": {"this_property": ["Our DFT code, r²SCAN+rVV10 single point with Bader charges (12 atoms, 96 k-points): 14 s on 16 vCPUs (Intel Xeon)."]}}